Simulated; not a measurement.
{"material": "HfO2 with Ba on 6.25% of the cation sites and compensating vacancies on 3.12% of the O sites, as a (111) film at 0% biaxial strain", "wanted": "its permittivity, stiffness and piezoelectric constants", "series": ["HfO2 with n Ba on cation sites and n anion vacancies, in a cell of 32 formula units, as a (111) film at 0% strain: the number n changes", "Fluorite oxides with 2 Ba on cation sites and 2 anion vacancies, in a cell of 32 formula units, as a (111) film at 0% strain: the host changes", "HfO2 with 2 X on cation sites and 2 anion vacancies, in a cell of 32 formula units, as a (111) film at 0% strain: the element X changes", "HfO2 with 2 Ba on cation sites and 2 anion vacancies, in a cell of 32 formula units, as a (111) film: the strain changes"], "method": "Plane-wave PAW DFT in our DFT code, at 0 K, in a neutral periodic cell of 32 formula units, Hf30Ba2O62, with a smooth cutoff centred at 570 eV (510 in HSE06). Structures were searched with the learned potential PET-MAD, and relaxed on the forces of r²SCAN+rVV10. The cations are in one fixed quasi-random arrangement. Vacancies and guest anions are on the lowest sites that a search of each stress-free phase found. The search for the tetragonal phase leans against forms in which Hf and Zr lose their eighth bond, so such a form can lie lower. The film is a bulk cell with no surfaces, whose plane is held at this strain from the same composition's stress-free polar phase (positive is tensile). It can stretch and shear out of that plane. The other phases are clamped to that plane, each in the lowest of the orientations that fit it best. One that wasn't found may last in an orientation that fits less well. Values in r²SCAN, PBEsol and LDA are each relaxed again in that functional, on its own lattice. Gaps are between the last filled and the first empty level on four k-points that include Γ, after a search for lower electronic states, and HSE06's are on the r²SCAN+rVV10 structures. Optical permittivities and Born charges are by perturbation theory, on k-points that our DFT code refines. The ions' harmonic response, the stiffness and the Berry phases are by finite differences on the k-point (¼, ¼, ¼).", "definitions": "Permittivities are relative and at fixed strain, stiffnesses are at fixed field, and piezoelectric constants are the proper ones. All are those of one domain, with no part from moving walls, hopping defects or a change of phase. Axes 1, 2 and 3 are x, y and z, which lie along or near each cell's a, b and c. In the polar phase a is the long axis, and c points along the polarisation as counted from the fluorite structure. The tetragonal phase has a cell like the fluorite's, and its fourfold axis is that of its largest shift, which is usually a. d33f is along the normal of the film, with the plane across it clamped. A mean is a third of the trace. Stiffnesses are the slopes of the stress in the strained state, and C13 is that of σ3. The effective polar frequency is that at which one vibration with all the Born charges' strength would give the ions' part of the permittivity. The shifts are means along axis 3, for a field or a strain along it, and linearity is tested only there. Coordinations are Hoppe's effective ones.", "known_errors": ["Mean errors of r²SCAN+rVV10 against measurements at room temperature, with marks that were set beforehand: monoclinic and polar fluorites' static permittivity, 17% on 4 values (mark 25%); bulk yttria-stabilised zirconia's static permittivity, 21% on 4 values (mark 20%) and 44% on 1 change with doping, which misses; doped tetragonal and cubic films' static permittivity, 41% on 6 values (mark 25%), which misses; yttria-stabilised zirconia's optical permittivity, 9% on 1 value (mark 10%).", "For HfO2 and its alloys alone, the sizes were off by these amounts: static permittivity −31 to +145% (8 values).", "For ZrO2 and its alloys alone, the sizes were off by these amounts: static permittivity −11 to +27% (6 values); optical permittivity +9% (1 value).", "Laboratories differ by up to about half on these permittivities. Stiffnesses, piezoelectric constants, strained films and uncompensated vacancies weren't checked against measurements.", "Against denser k-meshes, in one or two doped cells, the semilocal permittivities, stiffnesses and e33 moved by 0.2% at most, and the shears' e by under 2%, but the one k-point splits tetragonal HfO2's two equal principal values by up to 6%.", "In 16 polar cells VASP, along our DFT code's patterns of shifts, differed on average by 2.9% in the ions' part of ε33, 3.7% in e33 and 0.6% in C33.", "In 3 doped hafnias, the standard deviation between two or three quasi-random arrangements was 0 to 2% in the monoclinic phase's mean static permittivity, 1 to 5% in the polar one's, 18 to 39% in the tetragonal one's and 7 to 43% in e33.", "In 5 doped zirconias, the standard deviation between two or three quasi-random arrangements was 0 to 1% in the monoclinic phase's mean static permittivity, 1 to 10% in the polar one's, 2 to 7% in the tetragonal one's and 3 to 32% in e33."], "doubts": ["Some of these results are doubtful; see the notes after them."], "phases": {"polar orthorhombic (Pca2₁)": {"mean_static_permittivity": {"r²SCAN+rVV10": 21.5, "r²SCAN": 22.5, "PBEsol": 23.0, "LDA": 21.6}, "static_permittivity_normal_to_the_film": {"r²SCAN+rVV10": 22.2, "r²SCAN": 23.3, "PBEsol": 23.8, "LDA": 22.3}, "static_permittivity_11_22_33": {"r²SCAN+rVV10": [19.9, 21.6, 23.2], "r²SCAN": [20.8, 22.6, 24.0], "PBEsol": [21.3, 23.4, 24.2], "LDA": [20.0, 22.1, 22.8]}, "mean_optical_permittivity": {"r²SCAN+rVV10": 4.69, "r²SCAN": 4.65, "PBEsol": 5.09, "LDA": 5.12}, "e33_C_per_m2": {"r²SCAN+rVV10": -1.5, "r²SCAN": -1.37, "PBEsol": -1.45, "LDA": -1.64}, "e31_C_per_m2": {"r²SCAN+rVV10": -1.58, "r²SCAN": -1.88, "PBEsol": -1.56, "LDA": -1.26}, "e32_C_per_m2": {"r²SCAN+rVV10": -1.8, "r²SCAN": -1.84, "PBEsol": -1.77, "LDA": -1.73}, "e15_C_per_m2": {"r²SCAN+rVV10": -0.32, "r²SCAN": -0.44, "PBEsol": -0.33, "LDA": -0.21}, "e24_C_per_m2": {"r²SCAN+rVV10": 0.44, "r²SCAN": 0.41, "PBEsol": 0.46, "LDA": 0.49}, "d33f_pm_per_V": {"r²SCAN+rVV10": -3.87, "r²SCAN": -4.79, "PBEsol": -4.17, "LDA": -3.35}, "C11_C22_C33_GPa": {"r²SCAN+rVV10": [363, 338, 350], "r²SCAN": [338, 337, 352], "PBEsol": [344, 324, 336], "LDA": [381, 339, 346]}, "C23_C13_C12_GPa": {"r²SCAN+rVV10": [111, 106, 131], "r²SCAN": [110, 96, 119], "PBEsol": [108, 104, 126], "LDA": [114, 120, 145]}, "C44_C55_C66_GPa": {"r²SCAN+rVV10": [93, 84, 112], "r²SCAN": [90, 76, 106], "PBEsol": [86, 77, 104], "LDA": [91, 87, 114]}, "gap_eV": {"r²SCAN+rVV10": 4.37, "r²SCAN": 4.41, "PBEsol": 3.81, "LDA": 3.78, "HSE06": 5.44}, "lattice_constants_A": {"r²SCAN+rVV10": [5.28, 5.011, 5.101], "r²SCAN": [5.296, 5.028, 5.119], "PBEsol": [5.274, 5.014, 5.1], "LDA": [5.227, 4.97, 5.051]}, "what_explains_them_in_r²SCAN+rVV10": {"volume_per_cation_site_A3": 33.73, "density_g_per_cm3": 10.186, "by_element": {"Ba": {"coordination": 6.7, "bond_A": 2.599, "bader_charge_e": 1.53, "mean_born_charge_e": 2.86, "shift_against_O_pm_per_MV_per_cm": 0.49, "shift_against_O_pm_per_percent_of_strain": -1.71}, "Hf": {"coordination": 6.5, "bond_A": 2.125, "bader_charge_e": 2.72, "mean_born_charge_e": 5.16, "shift_against_O_pm_per_MV_per_cm": 0.8, "shift_against_O_pm_per_percent_of_strain": -1.08}, "O": {"coordination": 3.2, "bond_A": 2.126, "bader_charge_e": -1.36, "mean_born_charge_e": -2.59}}, "mean_stress_in_the_plane_GPa": -0.2, "anions'_mean_polar_shift_A": 0.295, "vacancies'_and_guest_anions'_sites": [{"what": "anion vacancy", "bonded_sites": ["Ba", "Hf", "Hf"], "nearest_dopant_A": 2.0, "nearest_vacancy_A": 6.9}, {"what": "anion vacancy", "bonded_sites": ["Ba", "Hf", "Hf"], "nearest_dopant_A": 2.0, "nearest_vacancy_A": 6.9}], "effective_polar_frequency_per_cm": 297, "ions'_part_of_the_permittivity_33": {"linear": 18.6, "between fields of ±1 MV/cm": 18.6}, "with_the_ions_clamped": {"e33_C_per_m2": 0.53, "C33_GPa": 421}, "ions'_part_of_e33_C_per_m2": {"linear": -2.04, "between strains of ±0.5%": -2.04}}, "second_code": {"method": "VASP 6.6.1, in r²SCAN+rVV10 at 600 eV on a shifted 2×2×2 k-mesh, from its own forces, stresses and Berry phases at our DFT code's structure, with the ions free only along our DFT code's patterns of shifts", "ions'_part_of_the_permittivity_33": {"our DFT code": 18.56, "VASP": 18.04}, "e33_C_per_m2": {"our DFT code": -1.5, "VASP": -1.54}, "C33_GPa": {"our DFT code": 350, "VASP": 353}}}, "tetragonal (P4₂/nmc)": {"orientation": "It has its fourfold axis at about 55° to the film's normal.", "mean_static_permittivity": {"r²SCAN+rVV10": 28.1, "r²SCAN": 28.9, "PBEsol": 29.7, "LDA": 27.2}, "static_permittivity_normal_to_the_film": {"r²SCAN+rVV10": 28.4, "r²SCAN": 29.2, "PBEsol": 29.9, "LDA": 28.2}, "static_permittivity's_principal_values": {"r²SCAN+rVV10": [22.6, 28.8, 33.0], "r²SCAN": [22.9, 29.9, 33.8], "PBEsol": [24.3, 30.3, 34.5], "LDA": [23.5, 28.3, 29.7]}, "mean_optical_permittivity": {"r²SCAN+rVV10": 4.67, "r²SCAN": 4.64, "PBEsol": 5.06, "LDA": 5.09}, "gap_eV": {"r²SCAN+rVV10": 4.72, "r²SCAN": 4.74, "PBEsol": 4.18, "LDA": 4.15, "HSE06": 5.89}, "lattice_constants_A": {"r²SCAN+rVV10": [5.154, 5.084, 5.181], "r²SCAN": [5.167, 5.099, 5.201], "PBEsol": [5.15, 5.084, 5.177], "LDA": [5.106, 5.04, 5.126]}, "share_of_Hf_and_Zr_with_eight_bonds_of_those_that_vacancies_allow": {"r²SCAN+rVV10": 0.36, "r²SCAN": 0.36, "PBEsol": 0.36, "LDA": 0.36}, "what_explains_them_in_r²SCAN+rVV10": {"angles_deg": [88.4, 90.5, 90.6], "volume_per_cation_site_A3": 33.92, "density_g_per_cm3": 10.128, "by_element": {"Ba": {"coordination": 7.4, "bond_A": 2.613, "bader_charge_e": 1.55, "mean_born_charge_e": 2.84, "shift_against_O_pm_per_MV_per_cm": 0.91}, "Hf": {"coordination": 6.6, "bond_A": 2.135, "bader_charge_e": 2.73, "mean_born_charge_e": 5.19, "shift_against_O_pm_per_MV_per_cm": 0.76}, "O": {"coordination": 3.3, "bond_A": 2.14, "bader_charge_e": -1.37, "mean_born_charge_e": -2.6}}, "mean_stress_in_the_plane_GPa": 0.8, "anions'_mean_tetragonal_shift_along_a_b_c_A": [0.03, 0.05, 0.24], "vacancies'_and_guest_anions'_sites": [{"what": "anion vacancy", "bonded_sites": ["Ba", "Hf", "Hf", "Hf"], "nearest_dopant_A": 2.1, "nearest_vacancy_A": 5.7}, {"what": "anion vacancy", "bonded_sites": ["Ba", "Hf", "Hf", "Hf"], "nearest_dopant_A": 2.1, "nearest_vacancy_A": 5.7}], "effective_polar_frequency_per_cm": 251, "ions'_part_of_the_permittivity_33": {"linear": 19.0, "between fields of ±1 MV/cm": 19.0}}}, "monoclinic (P2₁/c)": {"orientation": "It has its long axis (when stress-free) at about 55° to the film's normal, its twofold axis at about 55° to the film's normal and the normal within its acute angle.", "mean_static_permittivity": {"r²SCAN+rVV10": 30.7, "r²SCAN": 24.1, "PBEsol": 25.7, "LDA": 35.9}, "static_permittivity_normal_to_the_film": {"r²SCAN+rVV10": 21.1, "r²SCAN": 20.0, "PBEsol": 21.0, "LDA": 28.1}, "static_permittivity's_principal_values": {"r²SCAN+rVV10": [17.1, 24.8, 50.1], "r²SCAN": [16.3, 21.7, 34.3], "PBEsol": [17.1, 22.4, 37.5], "LDA": [17.6, 22.9, 67.3]}, "mean_optical_permittivity": {"r²SCAN+rVV10": 4.51, "r²SCAN": 4.47, "PBEsol": 4.88, "LDA": 4.93}, "gap_eV": {"r²SCAN+rVV10": 4.28, "r²SCAN": 4.27, "PBEsol": 3.72, "LDA": 3.77, "HSE06": 5.35}, "lattice_constants_A": {"r²SCAN+rVV10": [5.079, 5.176, 5.389], "r²SCAN": [5.089, 5.198, 5.419], "PBEsol": [5.078, 5.182, 5.394], "LDA": [5.04, 5.126, 5.317]}, "what_explains_them_in_r²SCAN+rVV10": {"angles_deg": [85.2, 89.0, 90.4], "volume_per_cation_site_A3": 35.29, "density_g_per_cm3": 9.737, "by_element": {"Ba": {"coordination": 6.6, "bond_A": 2.611, "bader_charge_e": 1.55, "mean_born_charge_e": 2.83, "shift_against_O_pm_per_MV_per_cm": 1.25}, "Hf": {"coordination": 6.1, "bond_A": 2.108, "bader_charge_e": 2.72, "mean_born_charge_e": 5.13, "shift_against_O_pm_per_MV_per_cm": 0.6}, "O": {"coordination": 3.1, "bond_A": 2.112, "bader_charge_e": -1.36, "mean_born_charge_e": -2.57}}, "mean_stress_in_the_plane_GPa": 1.1, "vacancies'_and_guest_anions'_sites": [{"what": "anion vacancy", "bonded_sites": ["Ba", "Hf", "Hf"], "nearest_dopant_A": 2.0, "nearest_vacancy_A": 6.1}, {"what": "anion vacancy", "bonded_sites": ["Ba", "Hf", "Hf"], "nearest_dopant_A": 2.0, "nearest_vacancy_A": 6.1}], "effective_polar_frequency_per_cm": 235, "ions'_part_of_the_permittivity_33": {"linear": 13.7, "between fields of ±1 MV/cm": 14.8}}}}, "r²SCAN+rVV10_structure_of_the_polar_phase": {"cell_A": [[10.559, -0.005, -0.006], [0.003, 10.021, -0.006], [0.003, -0.005, 10.201]], "fractional_positions": {"Ba": "0.0081 0.0356 0.0089; 0.7426 0.5319 0.7608", "Hf": "0.9804 0.9869 0.5036; 0.0198 0.7555 0.7533; 0.0199 0.7530 0.2483; 0.9878 0.4786 0.9977; 0.9800 0.4913 0.5004; 0.0108 0.2595 0.7397; 0.0110 0.2665 0.2711; 0.7682 0.9800 0.7435; 0.7653 0.9925 0.2545; 0.7450 0.7666 0.0208; 0.7332 0.7604 0.4903; 0.7680 0.4885 0.2496; 0.7298 0.2526 0.9991; 0.7301 0.2568 0.5028; 0.4855 0.9837 0.9960; 0.4799 0.9896 0.4963; 0.4980 0.7647 0.7387; 0.5154 0.7552 0.2468; 0.4902 0.4886 0.0036; 0.4845 0.4842 0.5006; 0.5169 0.2511 0.7471; 0.5173 0.2551 0.2499; 0.2586 0.9873 0.7522; 0.2659 0.9856 0.2521; 0.2360 0.7515 0.9988; 0.2288 0.7551 0.4986; 0.2663 0.4869 0.7436; 0.2684 0.4879 0.2477; 0.2542 0.2633 0.9873; 0.2341 0.2541 0.4963", "O": "0.8544 0.8327 0.8670; 0.8795 0.8400 0.6228; 0.8695 0.8540 0.3765; 0.8788 0.8433 0.1360; 0.9612 0.5834 0.8270; 0.8181 0.5897 0.5291; 0.9399 0.5782 0.3052; 0.8146 0.5791 0.0539; 0.8858 0.3189 0.8888; 0.8816 0.3515 0.6212; 0.8654 0.3511 0.3788; 0.8862 0.3466 0.1326; 0.9354 0.0755 0.7649; 0.8056 0.0757 0.5498; 0.9371 0.0861 0.3079; 0.7929 0.0884 0.0801; 0.6138 0.8606 0.8760; 0.6261 0.8890 0.6258; 0.6126 0.8912 0.3747; 0.6305 0.8966 0.1284; 0.5731 0.6522 0.5763; 0.6858 0.6632 0.3063; 0.5736 0.6561 0.0678; 0.6054 0.3703 0.8854; 0.6194 0.3810 0.6194; 0.6190 0.3956 0.3737; 0.6356 0.3897 0.1276; 0.6786 0.1402 0.8238; 0.5648 0.1495 0.5713; 0.6787 0.1592 0.3224; 0.5512 0.1554 0.0715; 0.3656 0.8537 0.8724; 0.3742 0.8563 0.6210; 0.3657 0.8483 0.3732; 0.3886 0.8538 0.1207; 0.4630 0.5880 0.8208; 0.3239 0.5913 0.5715; 0.4339 0.5840 0.3157; 0.3200 0.5820 0.0686; 0.3712 0.3601 0.8680; 0.3798 0.3486 0.6219; 0.3668 0.3521 0.3719; 0.3861 0.3521 0.1227; 0.4249 0.0885 0.8236; 0.3121 0.0874 0.5707; 0.4302 0.0877 0.3210; 0.2948 0.0832 0.0667; 0.1254 0.8795 0.8716; 0.1288 0.8948 0.6238; 0.1154 0.8913 0.3778; 0.1471 0.8709 0.1361; 0.2006 0.6568 0.8148; 0.0695 0.6549 0.5727; 0.1861 0.6526 0.3251; 0.0766 0.6402 0.0760; 0.1285 0.3924 0.8752; 0.1348 0.3905 0.6250; 0.1200 0.3982 0.3762; 0.1308 0.3509 0.1209; 0.1733 0.1528 0.8281; 0.0628 0.1649 0.5495; 0.1806 0.1562 0.3128"}}, "notes_on_the_results": {"doubts": ["In every method the tetragonal cell has distorted with the cell's own period, and only 36% of the Hf and Zr that could have eight bonds keep them. That can halve its permittivity.", "In every method the monoclinic cell lies 31 to 39% of the way from the pure phase to the tetragonal phase, so its permittivity can be far from an undistorted one's."]}, "run_times": ["one phase's search with PET-MAD, and its r²SCAN+rVV10 relaxations in our DFT code, 3 runs (94 atoms): 995 to 1,939 s each on 4 vCPUs (AMD EPYC).", "one phase's search with PET-MAD, and its r²SCAN+rVV10 relaxations in our DFT code, 3 runs (94 atoms): 2,187 to 3,590 s each on 8 vCPUs (AMD EPYC).", "one phase's r²SCAN+rVV10 relaxations in our DFT code as a clamped film, with starts and steps from PET-MAD, 3 runs (94 atoms): 150 to 412 s each on 8 vCPUs (AMD EPYC, Intel Xeon).", "r²SCAN+rVV10 relaxations and responses to fields and strains, for 3 phases, in our DFT code (94 atoms): 4,792 s on 16 vCPUs (AMD EPYC).", "the phases relaxed again in r²SCAN, in our DFT code, with steps from PET-MAD (94 atoms): 405 s on 8 vCPUs (Intel Xeon).", "r²SCAN relaxations and responses to fields and strains, for 3 phases, in our DFT code (94 atoms): 2,579 s on 16 vCPUs (Intel Xeon).", "the phases relaxed again in PBEsol, in our DFT code, with steps from PET-MAD (94 atoms): 149 s on 8 vCPUs (AMD EPYC).", "PBEsol relaxations and responses to fields and strains, for 3 phases, in our DFT code (94 atoms): 1,641 s on 16 vCPUs (AMD EPYC).", "the phases relaxed again in LDA, in our DFT code, with steps from PET-MAD (94 atoms): 199 s on 8 vCPUs (AMD EPYC).", "LDA relaxations and responses to fields and strains, for 3 phases, in our DFT code (94 atoms): 1,841 s on 16 vCPUs (AMD EPYC 9755).", "HSE06 single points in our DFT code, with a search for lower electronic states (94 atoms): 31 s on one H100."]}